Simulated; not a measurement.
{"material": "rutile TiO₂ with 2 Sc for Ti and 1 O vacancy in 8 formula units, in the lowest arrangement found, as a (110) film at +2% biaxial strain", "wanted": "its permittivity, soft modes and gap, as a capacitor's dielectric", "series": ["rutile TiO₂ with 2 M for Ti and 1 O vacancy in 8 formula units, in the lowest arrangement found, as a (110) film at +2% biaxial strain: M changes", "rutile TiO₂ with 2 Sc for Ti and 1 O vacancy in 8 formula units, in the lowest arrangement found, as a (110) film under biaxial strain: the strain changes", "rutile TiO₂ with 2 Sc for Ti and 1 O vacancy in 8 formula units, in the lowest arrangement found, as a (hkl) film at +2% biaxial strain: the film's plane changes"], "method": "Plane-wave PAW DFT in VASP 6.6.1 (a patched build, r10), at 0 K and without spin, in a neutral periodic cell, Ti₆Sc₂O₁₅. It has a cutoff of 600 eV, mostly the GW potentials, a correction for Pulay stress, and 16 k-points, moved a quarter of a step off Γ. The learned potential PET-MAD relaxed all 16 distinct arrangements of the added and missing atoms, and the film keeps the stress-free cell's. It then searched for distortions from 33 shaken starts, and PBEsol relaxed its lowest minimum. The arrangements had two searches, of which the second and longer favoured symmetric ones, and replaced the first only if PBEsol put it 3 meV per formula unit lower. As the cell repeats, its added Sc atoms form endless sheets of sites under 4.7 Å apart. Each functional relaxed the atoms and the lattice itself, and went on downhill wherever a vibration at Γ was unstable, alone or with a strain, whose stiffness was taken from the learned potential. So only distortions with this cell's period were tried. The film is a bulk cell with no surfaces, which can stretch and shear out of its plane. Its strain is counted from the stress-free cell's lattice in the same functional, with the shear that its dopants' order gives it, and is positive in tension. Force constants are by central differences: along all 66 directions in PBEsol, and along the soft and polar ones (12 in r²SCAN+rVV10 and 12 in the LDA) in the others, with PBEsol's between the rest. Optical permittivities and Born charges are by perturbation theory, which VASP doesn't have for meta-GGAs. So each permittivity that is labelled r²SCAN+rVV10 has that functional's structure and forces, but PBEsol's optical part and Born charges on that structure. For fields of 1 MV/cm, the atoms are relaxed at fixed strain under the field's forces on their zero-field Born charges, with the symmetry that the field leaves. Gaps are on a finer mesh through Γ. A hybrid's is for the r²SCAN+rVV10 structure, as PBEsol's gap there plus the hybrid's change from it on a coarse mesh. The dielectric-dependent hybrid is PBE0 with its share of exact exchange set to 1 over PBEsol's mean optical permittivity there.", "definitions": "Permittivities are relative and at fixed strain, for one domain with classical ions at 0 K, and have no part from moving walls, hopping defects or carriers. a, b and c are the conventional axes of the ideal rutile structure, as this cell deforms them. Where it shears them, values along a, b and c are along the three perpendicular directions that lie nearest to them. A mean is a third of the trace. A numerical range is for every force constant being 0.1 eV/Å² stiffer or softer, and a permittivity is given as over a value where a direction that carries a dipole is too flat to resolve. The permittivity between two fields is the change in electric displacement over the change in field, each applied to the relaxed cell. An axis's soft mode is the lowest transverse vibration that gives at least a tenth of the ions' permittivity along it, or else the one that gives most. Where several give about a tenth, a slight change in the forces can change which that is. Even with no strain, a film's plane can split equal vibrations, and so their share. A negative frequency is an imaginary one. A polar distortion is one that allows a polarisation which the ions on their ideal sites wouldn't, and may be only a dopant's off-centring. Shifts are from the nearest ideal sites, less the anions' mean shift. Their polarisation has no part from the electrons, and includes that of the atoms that move around a dopant or vacancy, which isn't ferroelectricity. Space groups hold within 0.012 Å, and coordinations are Hoppe's effective ones. A cell's framework is the bonds of the cations on Ti's sites, up to 1.3 times each one's mean length. The cell counts as its phase while it keeps most of the ideal framework's bonds, gains few others, and keeps roughly its shape, so it may be tilted, distorted, or rebuilt around a dopant.", "known_errors": ["Against measurements, where the first method is judged by marks that were set beforehand. In these checks alone, a cell with any polar distortion counts as having a 1/ε of 0, since none of the measured crystals is ferroelectric.", "1/ε of rutile, anatase, SnO₂ and GeO₂ at room temperature, in r²SCAN+rVV10, PBEsol and the LDA: 7 values are off by a mean 27%, 31% and 21%, or with signs −23%, −31% and −19% (mark 20%). That misses.", "1/ε of rutile, titanates and BaZrO₃ under 50 K, in r²SCAN+rVV10, PBEsol and the LDA: 6 values are off by a mean 32%, 49% and 31%, or with signs −27%, −49% and −2.7% (mark 20%). That misses.", "1/ε between undoped oxides or their axes, in r²SCAN+rVV10, PBEsol and the LDA: 20 changes are off by 23%, 24% and 26% of their mean size (mark 50%); the sign is right in 20, 20 and 20 of 20 (mark 80%). That passes. Scored again afterwards, with each polar cell's own permittivity: 20 changes are off by 24%, 26% and 26% of their mean size; the sign is right in 20, 19 and 20 of 20.", "1/ε with doping or alloying, in rutile, perovskites and MgO, where Al in rutile has only a sign, in r²SCAN+rVV10, PBEsol and the LDA: 7 changes are off by 132%, 122% and 136% of their mean size (mark 50%); the sign is right in 8, 5 and 7 of 10 (mark 80%). That misses. Scored again afterwards, with each polar cell's own permittivity: 7 changes are off by 62%, 72% and 63% of their mean size; the sign is right in 8, 6 and 7 of 10.", "Anatase's soft mode under strain, with no measurement on strained rutile, in r²SCAN+rVV10, PBEsol and the LDA: 3 changes are off by 113%, 121% and 62% of their mean size (mark 50%); the sign is right in 3, 3 and 3 of 3 (mark 100%). That misses.", "SrTiO₃'s permittivity between ±1 MV/cm at room temperature, from a fit that is probably extrapolated, and which of two directions in rutile a field lowers more, in r²SCAN+rVV10, PBEsol and the LDA: 1 value is off by 39%, 54% and 17%, or with signs 39%, 54% and 17% (mark 30%); the sign is right in 1, 1 and 1 of 1 (mark 100%). That misses.", "Undoped oxides' soft modes at room temperature, in r²SCAN+rVV10, PBEsol and the LDA: 11 values are off by a mean 17%, 27% and 15%, or with signs −14%, −27% and −9% (mark 15%). That misses.", "Lattice constants from rutile to RuO₂, IrO₂ and SnO₂, in r²SCAN+rVV10, PBEsol and the LDA: 6 changes are off by 10%, 17% and 16% of their mean size (mark 20%); the sign is right in 6, 6 and 6 of 6 (mark 100%). That passes.", "Undoped oxides' lattice constants at room temperature, in r²SCAN+rVV10, PBEsol and the LDA: 12 values are off by a mean 0.2%, 0.3% and 1.2%, or with signs −0.2%, −0.3% and −1.2% (mark 0.5%). That passes.", "Undoped oxides' optical permittivity, which for the first method is PBEsol's on its structure, in r²SCAN+rVV10, PBEsol and the LDA: 7 values are off by a mean 15%, 16% and 15%, or with signs 15%, 16% and 15% (mark 10%). That misses.", "Undoped oxides' gaps, mostly optical ones, in HSE06, the dielectric-dependent hybrid, r²SCAN+rVV10, PBEsol and the LDA: 18 values are off by a mean 8%, 6%, 29%, 42% and 40%, or with signs −2.6%, 3.0%, −29%, −42% and −40% (mark 10%); 11 changes are off by 38%, 20%, 38%, 48% and 43% of their mean size (mark 50%); the sign is right in 10, 11, 10, 9 and 10 of 11 (mark 80%). That passes.", "Undoped rutile TiO₂ is much too soft here. Its permittivity in r²SCAN+rVV10 is about 270 along a and 440 along c, against a measured 90 and 167 at room temperature, and 115 and 251 at 4 K (Samara and Peercy). So it probably turns polar too readily with strain or dopants. In PBEsol even the stress-free crystal distorts, by its vibration at (½, ½, ¼), which the real one doesn't.", "A ferroelectric cell's permittivity is that of one frozen domain. So a dopant or strain that makes it more polar can lower it here, and yet raise it at room temperature, by bringing the Curie point nearer. No such permittivity has a check against measurements.", "A finer k-mesh moved a soft mode's force constant by up to 0.1 eV/Å² in rutile, anatase and SrTiO₃, which is about 3% of a permittivity of 100, and 30% of one of 1,000. Equivalent axes can differ by as much. Four cases were repeated whole on finer meshes, which moved their gaps by under 1%.", "In the first 63 repeats in Quantum ESPRESSO, with other potentials, PBEsol's 1/ε differed by a median 3%. Soft crystals differed more: KTaO₃'s permittivity was about 330 here and 2,500 there, and BaO's 109 and 75.", "A doped cell is one arrangement, and not an average over them. So the arrangement, and the cell's shape, can decide the sign of a change, and of a trend with the share.", "The learned potential slightly favours polar forms. Of the first 135 cells that were searched again from another seed, two ended lower, by 1 and 4 meV per formula unit. "], "doubts": ["Some of these results are doubtful; see the notes after them."], "static_permittivity_normal_to_the_film": {"r²SCAN+rVV10": 22.7, "PBEsol": 23.8, "LDA": 25.0}, "static_permittivity_along_a_b_c": {"r²SCAN+rVV10": [155, 155, 56.2], "PBEsol": [129, 125, 60.5], "LDA": [100, 100, 55.7]}, "mean_static_permittivity": {"r²SCAN+rVV10": 122, "PBEsol": 105, "LDA": 85.5}, "principal_static_permittivities": {"r²SCAN+rVV10": [22.7, 56.2, 288], "PBEsol": [23.8, 60.5, 230], "LDA": [25.0, 55.7, 176]}, "optical_permittivity_along_a_b_c": {"PBEsol on the r²SCAN+rVV10 structure": [5.95, 5.95, 6.6], "PBEsol": [5.88, 5.88, 6.58], "LDA": [6.02, 6.02, 6.69]}, "normal to the film": {"static_permittivity's_numerical_range": {"r²SCAN+rVV10": [22.4, 23.0], "PBEsol": [23.3, 24.5], "LDA": [24.7, 25.5]}, "permittivity_between_fields_of_±1_MV_per_cm": {"r²SCAN+rVV10": 22.8, "PBEsol": 24.1, "LDA": 25.2}, "polarisation_gained_in_each_field_uC_per_cm2": {"r²SCAN+rVV10": [1.84, 2.02], "PBEsol": [1.94, 2.15], "LDA": [2.03, 2.27]}, "energy_stored_in_each_field_J_per_cm3": {"r²SCAN+rVV10": [0.91, 1.01], "PBEsol": [0.96, 1.1], "LDA": [0.99, 1.16]}}, "soft_mode_along_a_b_c_per_cm": {"r²SCAN+rVV10": [95, 95, 203], "PBEsol": [103, 103, 196], "LDA": [119, 119, 205]}, "its_share_of_the_ions'_permittivity": {"r²SCAN+rVV10": [0.79, 0.79, 0.36], "PBEsol": [0.78, 0.71, 0.28], "LDA": [0.6, 0.6, 0.21]}, "the_cell's_lowest_and_highest_optical_vibration_per_cm": {"PBEsol": [48, 795]}, "gap_eV": {"r²SCAN+rVV10": 2.52, "PBEsol": 2.17, "LDA": 2.12, "HSE06": 3.75, "dielectric-dependent hybrid": 3.66}, "dielectric-dependent_hybrid's_share_of_exact_exchange": 0.162, "space_group": {"r²SCAN+rVV10": "Imm2, whose arrangement is itself polar", "PBEsol": "Cm, with a polar distortion", "LDA": "Imm2, whose arrangement is itself polar"}, "a_b_c_A": {"r²SCAN+rVV10": [4.652, 4.652, 3.118], "PBEsol": [4.664, 4.652, 3.106], "LDA": [4.611, 4.611, 3.085]}, "angles_deg": {"r²SCAN+rVV10": [90.0, 90.0, 88.4], "PBEsol": [90.0, 90.0, 88.2], "LDA": [90.0, 90.0, 88.6]}, "volume_per_formula_unit_A3": {"r²SCAN+rVV10": 33.72, "PBEsol": 33.68, "LDA": 32.78}, "mean_polar_shift_of_Ti_along_a_b_c_A": {"r²SCAN+rVV10": [0.042, 0.042, 0.0], "PBEsol": [0.044, 0.041, 0.0], "LDA": [0.034, 0.034, 0.0]}, "polarisation_of_the_ions'_shifts_by_formal_charges_uC_per_cm2": {"r²SCAN+rVV10": 5.4, "PBEsol": 5.4, "LDA": 3.9}, "as_a_film": {"normal_along_a_b_c": [0.71, 0.71, 0.0], "mean_stress_in_the_plane_GPa": {"r²SCAN+rVV10": 9.6, "PBEsol": 8.9, "LDA": 9.8}, "energy_over_the_stress-free_cell_meV_per_formula_unit": {"r²SCAN+rVV10": 40.7, "PBEsol": 38.0, "LDA": 40.6}}, "what_explains_them_in_r²SCAN+rVV10": {"by_element": {"Ti": {"mean_bond_A": 1.937, "shortest_bond_A": 1.773, "coordination": 5.2, "largest_shift_A": 0.41, "mean_PBEsol_born_charge_along_a_b_c_e": [5.46, 5.46, 6.26]}, "Sc": {"mean_bond_A": 2.121, "shortest_bond_A": 2.076, "coordination": 6.0, "largest_shift_A": 0.09, "mean_PBEsol_born_charge_along_a_b_c_e": [4.21, 4.21, 4.91]}, "O": {"largest_shift_A": 0.18, "mean_PBEsol_born_charge_along_a_b_c_e": [-2.74, -2.74, -3.16]}}, "framework's_bonds": {"ideal": 45, "lost": 0, "new": 0}, "cations_on_the_sites_beside_each_anion_vacancy": ["Ti Ti Ti"], "valence_edge": {"over_the_mean_potential_at_the_oxygen_cores_eV": 122.55, "elements'_shares": {"O": 0.99}}, "conduction_edge": {"over_the_mean_potential_at_the_oxygen_cores_eV": 125.07, "elements'_shares": {"Ti": 0.91, "O": 0.07}}}, "changes": {"from": "rutile TiO₂ with 2 Sc for Ti and 1 O vacancy in 8 formula units, in the lowest arrangement found, as a (110) film at 0% biaxial strain", "1000 over the static permittivity normal to the film": {"r²SCAN+rVV10": -8.4, "PBEsol": -10.2, "LDA": -7.9, "methods_agree_on_the_sign": "yes"}, "1000 over the mean static permittivity": {"r²SCAN+rVV10": -18.1, "PBEsol": -15.4, "LDA": -14.9, "methods_agree_on_the_sign": "yes"}, "the permittivity between fields of ±1 MV/cm normal to the film": {"r²SCAN+rVV10": 3.7, "PBEsol": 4.9, "LDA": 4.3, "methods_agree_on_the_sign": "yes"}, "the gap, in eV": {"r²SCAN+rVV10": -0.17, "PBEsol": -0.15, "LDA": -0.14, "HSE06": -0.18, "dielectric-dependent hybrid": -0.22, "methods_agree_on_the_sign": "yes"}}, "r²SCAN+rVV10_structure": {"cell_A": [[4.718, 4.718, 0.0], [4.585, -4.585, 0.0], [-4.651, -0.066, -6.235]], "fractional_positions": {"Ti": "0.3696 0.8967 0.7935; 0.0762 0.6033 0.2065; 0.8763 0.3666 0.7333; 0.2712 0.2500 0.5000; 0.6431 0.1334 0.2667; 0.8096 0.7500 0.5000", "Sc": "0.9850 0.9990 0.9980; 0.4870 0.5010 0.0020", "O": "0.3694 0.1592 0.7328; 0.3694 0.5736 0.7328; 0.0809 0.7500 0.5000; 0.1366 0.3408 0.2672; 0.1366 0.9264 0.2672; 0.1700 0.4950 0.9899; 0.8613 0.0598 0.7266; 0.8613 0.6669 0.7266; 0.5547 0.2500 0.5000; 0.9420 0.2500 0.5000; 0.6347 0.4402 0.2734; 0.3086 0.0059 0.0117; 0.6800 0.0050 0.0101; 0.6347 0.8331 0.2734; 0.7968 0.4941 0.9883"}}, "notes_on_the_results": {"doubts": ["The cell has a polar distortion in PBEsol but not in r²SCAN+rVV10 and the LDA, so their static permittivities may lie on opposite sides of a polar instability.", "The dopants have one of several orientations to the film, the same at every strain. In the stress-free cell, PBEsol's permittivity is 19.2 normal to this plane, and 19.2 to 59.4 over the planes that are equivalent without dopants or distortions.", "In PBEsol the cell is polar, so its permittivity may be a frozen ferroelectric's, and far from that at room temperature."]}, "run_times": ["a search with the learned potential PET-MAD, 2 runs (23 atoms): 65 to 118 s each on 16 vCPUs (AMD EPYC, Intel Xeon).", "a search with the learned potential PET-MAD (23 atoms): 119 s on 32 vCPUs (AMD EPYC).", "PBEsol relaxation in VASP, 4 runs (23 atoms): 179 to 350 s each on 16 vCPUs (AMD EPYC, Intel Xeon).", "PBEsol forces on displaced atoms in VASP, 10 runs (23 atoms): 703 to 1,358 s each on 16 vCPUs (AMD EPYC, Intel Xeon).", "r²SCAN+rVV10 relaxation in VASP, 3 runs (23 atoms): 864 to 1,316 s each on 16 vCPUs (Intel Xeon).", "PBEsol permittivity and Born charges by perturbation theory in VASP, 3 runs (23 atoms): 1,016 to 1,629 s each on 16 vCPUs (AMD EPYC, Intel Xeon).", "r²SCAN+rVV10 forces on displaced atoms in VASP, 8 runs (23 atoms): 738 to 1,117 s each on 16 vCPUs (AMD EPYC, Intel Xeon).", "r²SCAN+rVV10 relaxation under constant forces in VASP, 2 runs (23 atoms): 1,070 to 1,775 s each on 16 vCPUs (Intel Xeon).", "r²SCAN+rVV10 levels on a fine mesh in VASP (23 atoms): 645 s on 16 vCPUs (AMD EPYC).", "PBEsol relaxation under constant forces in VASP, 2 runs (23 atoms): 386 to 430 s each on 16 vCPUs (AMD EPYC).", "PBEsol levels on a fine mesh in VASP, 3 runs (23 atoms): 257 to 393 s each on 16 vCPUs (AMD EPYC, Intel Xeon).", "LDA relaxation in VASP, 2 runs (23 atoms): 331 to 350 s each on 16 vCPUs (AMD EPYC, Intel Xeon).", "LDA forces on displaced atoms in VASP, 3 runs (23 atoms): 285 to 974 s each on 16 vCPUs (AMD EPYC, Intel Xeon).", "LDA permittivity and Born charges by perturbation theory in VASP (23 atoms): 808 s on 16 vCPUs (Intel Xeon).", "LDA relaxation under constant forces in VASP, 2 runs (23 atoms): 262 to 325 s each on 16 vCPUs (AMD EPYC).", "LDA levels on a fine mesh in VASP (23 atoms): 299 s on 16 vCPUs (AMD EPYC).", "HSE06 single point in VASP, 2 runs (23 atoms): 444 to 594 s each on 32 vCPUs (AMD EPYC, Intel Xeon).", "dielectric-dependent hybrid single point in VASP (23 atoms): 479 s on 32 vCPUs (AMD EPYC)."]}